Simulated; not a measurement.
{"formula": "KZn(HPO4)(H2PO4)·H2O", "space_group": "P-1", "property": "relaxed structure and formation energy", "method": {"name": "r²SCAN", "program": "dft", "known_error": "On oxides and halides in our tests, it missed measured formation enthalpies by 0.07 eV per atom and volumes by 1% on average. Its competing phases and elements may have used any of our builds. Put on one zero, their energies agreed within 0.13 meV per atom in nine of ten, but about one magnetic run in fifty ended in another state."}, "notes": ["The hull is built from a list of measured and predicted phases of these elements, in the same method. Most of those were relaxed by a learned potential and then loosely by DFT, which in a few left the potential's cell as it was.", "The formation energy leaves out zero-point energy, which matters with so much hydrogen.", "A label such as H1 counts that element's sites, in the structure's order.", "The formation energy is relative to bcc K, hcp Zn, H₂ molecules, black P (measured enthalpies usually start from red P or else from white P, which lies higher) and O₂ molecules.", "The gap in r²SCAN is typically 20 to 30% too narrow, by our tests."], "structure": {"cell": {"a": 7.576, "b": 7.809, "c": 7.928, "alpha": 64.64, "beta": 84.81, "gamma": 72.64}, "sites": [["K", "2i", 0.1374, 0.2776, 0.2202], ["Zn", "2i", 0.2595, 0.7321, 0.03], ["H", "2i", 0.1429, 0.7861, 0.4314], ["H", "2i", 0.2034, 0.4209, 0.5703], ["H", "2i", 0.4436, 0.8323, 0.2748], ["H", "2i", 0.4729, 0.7977, 0.542], ["H", "2i", 0.4576, 0.0203, 0.7318], ["P", "2i", 0.0804, 0.1792, 0.7405], ["P", "2i", 0.3799, 0.5488, 0.7452], ["O", "2i", 0.0298, 0.6993, 0.1578], ["O", "2i", 0.0479, 0.9007, 0.3351], ["O", "2i", 0.1615, 0.3122, 0.5608], ["O", "2i", 0.2359, 0.0036, 0.86], ["O", "2i", 0.2594, 0.5655, 0.9068], ["O", "2i", 0.2623, 0.585, 0.5807], ["O", "2i", 0.436, 0.932, 0.3218], ["O", "2i", 0.4747, 0.6546, 0.1865], ["O", "2i", 0.4843, 0.7133, 0.6812]], "relaxed_in": "r²SCAN", "before_relaxation": {"source": "a measured one from the Crystallography Open Database", "space_group": "P-1", "cell": {"a": 7.644, "b": 7.848, "c": 7.964, "alpha": 64.56, "beta": 84.82, "gamma": 72.44}, "sites": [["K", "2i", 0.134, 0.2784, 0.2222], ["Zn", "2i", 0.2597, 0.732, 0.0317], ["H", "2i", 0.1275, 0.8017, 0.414], ["H", "2i", 0.1954, 0.3959, 0.5682], ["H", "2i", 0.4458, 0.846, 0.2849], ["H", "2i", 0.4705, 0.7786, 0.5681], ["H", "2i", 0.475, 0.019, 0.7318], ["P", "2i", 0.0792, 0.1792, 0.7411], ["P", "2i", 0.378, 0.548, 0.748], ["O", "2i", 0.0341, 0.6974, 0.1623], ["O", "2i", 0.0455, 0.9001, 0.3363], ["O", "2i", 0.1639, 0.3088, 0.5653], ["O", "2i", 0.2295, 0.0044, 0.8645], ["O", "2i", 0.2603, 0.5657, 0.9085], ["O", "2i", 0.26, 0.5829, 0.586], ["O", "2i", 0.4321, 0.9389, 0.3156], ["O", "2i", 0.4765, 0.6525, 0.1846], ["O", "2i", 0.4799, 0.7129, 0.6822]]}}, "values": {"formation_energy_eV_per_atom": -1.81, "energy_above_hull_meV_per_atom": 0, "cohesive_energy_eV_per_atom": 4.38, "band_gap_eV": 5.25, "gap_is_direct": true, "least_direct_gap_eV": 5.25, "density_g_per_cm3": 2.59, "volume_Å3_per_atom": 11.23, "magnetic_order": "none", "dimensions_of_bonding": 3, "is_polar": false, "nearest_neighbours_Å": {"H–O": 0.97, "P–O": 1.51, "Zn–O": 1.92, "K–O": 2.81}, "neighbours": {"K": "9 O at 2.81 to 3.39 Å [1 more O at 3.52 Å]", "Zn": "4 O (1 at 1.92, 2 at 1.93 and 1 at 1.96 Å) [ZnO₄ tetrahedron, angles 94 to 116°]", "H1, H2 and H4": "1 O at 1.01 to 1.02 Å, facing 1 O at 1.51 to 1.60 Å (O–H···O 168 to 179°)", "H3 and H5": "1 O at 0.97 to 0.98 Å, facing 1 O at 1.75 to 1.89 Å (O–H···O 159 to 176°)", "P1 and P2": "4 O at 1.51 to 1.58 Å", "O1 and O5": "1 P at 1.52 to 1.53 Å, 1 Zn at 1.93 to 1.96 Å (P–O–Zn 125 to 126°) and 2 K at 2.85 to 3.27 Å", "O2, O3 and O9": "1 H at 1.01 to 1.02 Å, 1 P at 1.56 to 1.58 Å and 1 K at 2.85 to 3.07 Å", "O4 and O8": "1 P at 1.51 to 1.53 Å and 1 Zn at 1.92 to 1.93 Å (P–O–Zn 125 to 136°)", "O6": "1 H at 1.51 Å (bonded to another atom), 1 P at 1.52 Å and 1 K at 3.39 Å", "O7": "2 H at 0.97 and 0.98 Å (103° apart) and 1 K at 2.81 Å"}, "shortest_distances_of_other_pairs_Å": {"K–Zn": 3.58, "K–P": 3.77, "K–K": 3.9}, "lowest_mixture_of_other_formulas": [{"formula": "KH2PO4", "space_group": "Fdd2", "share_of_atoms": 0.356, "formation_energy_eV_per_atom": -1.964, "structure_is_from": "the Materials Project"}, {"formula": "Zn(H2PO4)2·2H2O", "space_group": "P2_1/c", "share_of_atoms": 0.35, "formation_energy_eV_per_atom": -1.572, "structure_is_from": "the Materials Project"}, {"formula": "KZn2(HPO4)(PO4)", "space_group": "P-1", "share_of_atoms": 0.156, "formation_energy_eV_per_atom": -2.144, "structure_is_from": "the Materials Project"}, {"formula": "Zn3(PO4)2·4H2O", "space_group": "P-1", "share_of_atoms": 0.139, "formation_energy_eV_per_atom": -1.624, "structure_is_by_analogy": true}], "energy_above_that_mixture_meV_per_atom": -2}, "measured": ["Measured at 298 K: a = 7.644 Å, b = 7.848 Å, c = 7.964 Å, α = 64.56°, β = 84.82° and γ = 72.44° (Harrison, Acta Crystallographica C, 1999; COD 2009054). The relaxed volume is 1.6% smaller. In the measured cell, the relaxed fractional coordinates put every atom but H within 0.06 Å of its measured place, and every H within 0.23 Å. A measured place of H is often rough, above all where it was found with X-rays, which hardly see H and put it too near the atom that it is bonded to.", "Measured: volume 11.41 Å³/atom (298 K, diffraction)."], "notes_on_the_results": {"notes": ["DFT reaches this structure both by itself and after a learned potential has taken the relaxation's first steps. No distortion of lower symmetry was looked for, except any that an order of spins or orbitals brings, so the crystal may be unstable against one.", "Through its 4 O, Zn shares corners with 4 P. Through its 4 O, each P shares corners with 2 Zn. That count leaves out K.", "Learned potentials relaxed some other structures of this formula and put them higher, and DFT didn't calculate them, so one may still be lower. The nearest is in space group Pna2_1, and is estimated to lie about 5 meV per atom higher.", "The relaxed crystal is itself among the listed phases, one from the Materials Project, and the Materials Project or the COD lists a sample in its space group.", "No moments survive from a start with parallel spins.", "The band gap is direct, at Γ."]}, "run_times": {"relaxation_and_ground_state": ["The learned potential PET-MAD, first guess at the structure, which DFT may not use (36 atoms): 19 s on 4 vCPUs (Intel Xeon).", "r²SCAN single point, 3 runs (36 atoms): from 14 s (3×3×3 k-mesh, spin-polarised) to 21 s (120 k-points) on 16 vCPUs, summing to 51 s.", "r²SCAN relaxation, 2 runs (36 atoms): 10 s (3×3×3 k-mesh, 8 steps) and 20 s (18 k-points, 10 steps) on 16 vCPUs (AMD EPYC).", "r²SCAN single point with band energies, 2 runs (36 atoms, 3×3×3 k-mesh): 9 s (bands at 7 k-points) and 24 s (bands at 119 k-points) on 16 vCPUs (AMD EPYC).", "Together these used 32 vCPU-minutes."]}}